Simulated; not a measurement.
{"formula": "Fe2CrAl", "space_group": "Fm-3m", "property": "optical response and colour of a metal", "method": {"name": "r²SCAN", "program": "dft", "known_error": "In our tests on 21 metals, its reflectance near 633 nm missed the measured one by 4 percentage points in the median, but by 19 to 28 in copper, TiN and AuAl₂, and in an earlier test by 38 in VN."}, "notes": ["The spectrum is that of independent particles, without local fields or spin–orbit coupling. The free electrons' damping isn't calculated, but taken as 0.1 eV. The transitions between bands are smeared by 0.1 eV, and their lifetimes, which would smooth peaks and dips, are left out.", "A reflectance is a flat surface's at normal incidence, and the colour is that of its mirror reflection in daylight. They and ε are means over polarisations. The film is free-standing and has that mean ε, and the sunlight is AM1.5G. The sphere is far smaller than the wavelength, and a value for a range is a mean over photon energy. The dip is the lowest clear local minimum from 390 to 750 nm, and its place is only rough.", "These are the figures of the magnetic order that is given, and can change much with that order. The plasma energy and colour can be far off if the moments are false. Its magnetic order, with its orbitals, has less symmetry than the structure, and so adds to any difference between polarisations. Domains, or warmth, would average that part out.", "The lowest plasmon is taken as the first energy at which ε₁ rises through zero with an ε₂ under 2, or under 5 if that zero is sharp. The strongest peak of energy loss can lie far higher. Over 8 eV ε₁ often grazes zero, so the plasmon can be many eV wide, and another zero could have counted. Its energy hasn't been tested against measurement.", "The remaining notes are on the crystal's structure and ground state.", "r²SCAN puts the magnetic metals Cr, Fe and Co too low in energy beside many of their compounds, so one that has been made can seem unstable, most of all where that element is among its competing phases.", "r²SCAN can give a metal moments that are too large, or that the real one lacks, and can choose the wrong order."], "caution": "The crystal's structure or ground state is in some doubt; see the notes after the results.", "values": {"unscreened_plasma_energy_of_free_electrons_eV": 3.47, "polarisation_of_plasmon_and_onset": "in the direction in which the crystal conducts best", "lowest_plasmon_eV": 18.16, "interband_onset_eV": null, "reflectance_percent": {"450 nm": 58, "550 nm": 54, "633 nm": 58, "650 nm": 58}, "permittivity_at_633_nm": {"ε1": 1.5, "ε2": 26}, "dip_in_reflectance": {"wavelength_nm": 530, "reflectance_percent": 54}, "interband_ε2": {"0.5 eV": 67, "0.75 eV": 53, "1 eV": 34, "1.25 eV": 32, "1.5 eV": 30, "2 eV": 26, "3 eV": 18, "5 eV": 7.2}, "colour_CIELAB": {"L*": 79, "a*": 4, "b*": -2, "C*": 4}, "sunlight_absorbed_by_an_opaque_piece_percent": 40, "daylight_through_a_10_nm_film_percent": 19, "width_of_hyperbolic_range_eV": null, "absorption_of_a_small_sphere_in_water_um2_per_um3": {"400 to 700 nm": 12, "700 to 1350 nm": 4.1}, "mean_interband_ε2_from_800_to_2500_nm": 40}, "structure": {"cell": {"a": 5.778}, "sites": [["Fe", "8c", 0.25, 0.25, 0.25], ["Cr", "4a", 0, 0, 0], ["Al", "4b", 0.5, 0.5, 0.5]], "relaxed_in": "r²SCAN", "starting_structure": "a calculated one from the Materials Project"}, "ground_state": {"method": "r²SCAN", "program": "dft", "energy_above_hull_meV_per_atom": 176, "magnetic_order": "antiferromagnetic"}, "notes_on_the_results": {"notes": ["The free electrons' plasma energy is 3.47 eV (3.9 along a, 3.9 along b and 2.5 along c). The plasmon is given for light polarised in the direction in which the crystal conducts best. That polarisation's ε₁ first rises through zero at 1.37 eV, but with an ε₂ of 29 that is too damped to count as a plasmon. The lowest zero that is sharp, or has little loss, is the plasmon at 18.16 eV.", "For light polarised in the direction in which the crystal conducts best, the ε₂ of the transitions between bands is already over 1 at 0.3 eV, the lowest energy that is looked at, so no onset is given. A clear window, in which it stays under 1 just above the plasmon, is looked for only where the plasmon lies under 5 eV.", "At 633 nm, by axis, ε is −2.0 + 23i at 3° from a, −2.0 + 23i at 3° from b and 8.6 + 32i along c.", "The absorption of a small sphere of it in water has no strong, clear peak between 0.5 and 5 eV, but rises to 73 μm² per μm³ by 5 eV. The sphere's plasmon needs ε₁ near −3.5 and a small ε₂.", "From 0.3 eV, the lowest energy that is looked at, to 1.36 eV, ε₁ is negative for one polarisation and positive for another, and that is the widest of several such stretches. But to count as hyperbolic it has to be larger in size than ε₂ in both, and no such range is 0.05 eV wide. Within that stretch it comes nearest at 0.88 eV, where ε is −17 + 46i along b and 14 + 34i along c.", "The order of its spins splits polarisations that the structure makes alike, so its contrast between polarisations and any hyperbolic range may owe something to that order, and aren't given as values.", "The remaining notes are on the crystal's structure and ground state.", "In its magnetic order, a distortion strains the crystal by up to 0.6% and shifts atoms by up to 0.06 Å, which is averaged out in the structure that is given."]}, "run_times": {"this_property": ["r²SCAN single point with independent-particle optics (8 atoms, 864 k-points, 62 empty bands, spin-polarised): 25 min on 4 vCPUs (AMD EPYC)."]}}